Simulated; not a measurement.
{"property": "capture of carriers at a defect's level", "host": "α-quartz SiO₂", "formula": "SiO2", "space_group": "P3_221", "defect": "Ga on a site of Si next to an interstitial K", "symbol": "Ga_Si–K_i", "level": "(-1/-2)", "series": ["Capture at the levels of Ga_Si–K_i in α-quartz SiO₂", "Capture at the (-1/-2) level of Ga_Si in α-quartz SiO₂, alone and with a neighbouring defect", "Capture at the (-1/-2) level of K_i in α-quartz SiO₂, alone and with a neighbouring defect"], "method": "Every value is calculated by DFT, and not measured, in our plane-wave PAW DFT code. Each is under its method's name: the screened hybrid HSE06; DD-r²SCAN, which is r²SCAN with a share of 1/ε∞ = 0.417 of unscreened exact exchange; the middle-range hybrid HISS; or plain r²SCAN, whose gap is too narrow. The cell has 144 sites, on r²SCAN's lattice, with one mean-value k-point and smooth cutoffs centred on 510 eV (HSE06 and HISS) and 540 eV (DD-r²SCAN and r²SCAN). Each charge's start came from a search of many sites, shapes and spins in r²SCAN and HSE06, on an earlier build, or from further HSE06 relaxations that bettered it. HSE06 relaxed those starts. To find two states that a downhill path joins, one charge's structure is then given the other charge and relaxed. Each method relaxed both states at those spins, and followed each along the line through the minima, with closed shells kept unpolarised. Lower electronic states were searched for at both minima's structures, and not at the other points. The points take a looser SCF tolerance than the default, which moved a test's energy by under 0.2 meV. Where the carrier leaves its orbital on the defect, the difference of the two curves is extended as a straight line. Levels have Kumagai and Oba's correction (Phys. Rev. B 89, 195205), and count from that method's own band edges. The ions beyond the cell are added, as a second vibration that a point charge displaces, to the relaxation energies, Huang–Rhys factors, light, barriers and cross-sections. Cross-sections follow Alkauskas, Yan and Van de Walle (Phys. Rev. B 90, 075202), on each method's anharmonic curves. All take HSE06's electron–phonon coupling with the bands within 26 meV of the edge, uncorrected for the cell's charge, and a point charge's Sommerfeld factor at HSE06's harmonic mean mass. That analysis is by our own code. There is no spin–orbit coupling, dispersion term, vibrational entropy or narrowing of the gap by vibrations.", "lab_check": {"result": "This kind missed most of the marks that were set before it was compared with measurements. Only its levels passed. The figures are HSE06's, mostly for Si, Ge and GaN, and no gate oxide or silicon nitride was checked.", "levels": "Passed in HSE06 and DD-r²SCAN, and missed in the other two. 55 of 57 were found, and missed by 0.13 eV on average (10% of the gap), and by up to 0.67. DD-r²SCAN's missed by 0.13, HISS's by 0.18 and r²SCAN's by 0.28. Differences within a host missed by 0.14 eV, which is 90% of their mean size, though those over 0.2 eV had the right sign in 93% of pairs. The only three in oxides (Ga₂O₃ and ZnO) were all about 0.4 eV too shallow (34 to 71% of their depth). HSE06's gaps of GaN and AlN are 8% too narrow, and the other hybrids' 5 to 16% too wide. Oxides' gaps may be further off.", "relaxation_energies": "Missed. 20 were too large by 0.17 eV on average (53% of the measured mean), as an offset and not a factor, and the other hybrids' were larger still. In GaN about 0.07 eV of that comes from how the measured ones are defined. Changes within a host were good to 28%, and those over 0.1 eV had the right sign in 96% of pairs. Ten phonon energies were 37% too low, largely as they leave out the ions beyond the cell.", "light": "Missed. All 16 energies were too low, by 0.45 eV on average (17%; DD-r²SCAN's missed by 12% and HISS's by 11%) and by up to 1.3 in ZnO, though changes over 0.2 eV within a host all had the right sign. Ten widths in GaN were within 11% on average, but their order was unreliable.", "cross_sections": "Missed badly. 30 of 44 got a value. The 16 that release under three times their relaxation energy were off by a median factor of 10, and by up to 10⁵. The other 14 were off by a median factor of about 6,000, and by up to 10¹⁰ or more, nearly all too low, as were all 7 at attractive centres.", "barriers": "Missed. The cross-sections' own had a value for only 11, which missed by 0.02 eV on average, or as much as their size. Of the 16 classical barriers on the curves, 8 were under 0.1 eV, and the rest were 0.12 to 2.3 eV. So a high barrier or a small cross-section here doesn't show that the real capture is slow."}, "known_error": "A random sample, of 69 levels of 25 defects, was repeated in HSE06 in a cell about twice as large, at one k-point. In gaps over 2 eV the levels moved by 0.3% of the gap on average, the relaxation energies by 1.5% of their mean and the barriers by 5% of theirs. In narrower gaps those were 1.3%, 7% and 27%, the last mostly in a few cases. Cross-sections typically moved under twofold, but at worst by over 10⁵ (in Ge). By the later, fuller set of those repeats, about one in nine distances between the minima, and one in seven Huang–Rhys factors, moved by 10% or more. Searching 26 crossings in all coordinates changed their barriers by about 20% of their mean, and lowered 5 by over 0.1 eV. In a small cell, VASP's HSE06 repeated 172 sums of the two relaxation energies to 0.3% of their mean in the wider gaps, and to 0.5% in the narrower. In one more it ended in another electronic state, and was 55% higher. A barrier that rests on an extended curve is rough. Searching 61 defects again, with three times the random moves, found a lower state at 7 of their 183 stable charges (4%).", "definitions": "Q is the mass-weighted distance along the straight line from the higher charge's minimum (x = 0) to the lower's (x = 1). A charge's relaxation energy is its energy at the other's structure above its own minimum. Its phonon energy is from the cell's curvature along Q about that minimum, and its Huang–Rhys factor counts the phonons in its relaxation. A barrier on the curves is the least classical energy at which the two states meet, with the carrier at its band's edge. Tunnelling or a crossing off the line can make a real activation energy far lower, and a repulsive centre's field adds to it. Marcus's is (released − λ)²/4λ, for the mean relaxation energy λ, where the two are within twofold. A capture is inverted if it releases more than the final charge's relaxation energy. Light's energies are vertical ones, between the level and that band's edge. They're given where they lie in the gap and both charges keep the carrier on the defect, and don't show that it glows. A width is at half height, for a Gaussian. It takes one vibration along the line for all those in the cell, and so is narrower than they would give wherever soft and stiff ones both take part. A cross-section is for direct capture by many phonons alone, into one final structure, and is the coefficient over √(3kT/m), with the density-of-states mass. It leaves out capture through excited or hydrogen-like states, other vibrations, Auger capture and light, so a real one can be far larger. The carrier is taken to be in its band, though many oxides trap holes by themselves. A host's atom between the sites, with an empty site beside it, has sometimes just swung aside by about 1 Å, with its bonds whole. A small v is a vacancy.", "notes_with_values_in_HSE06_unless_they_name_another_method": ["Some of these results are doubtful; see the notes after them."], "band_gap_eV": {"HSE06": 7.82, "DD-r²SCAN": 10.58, "HISS": 8.97, "r²SCAN": 6.61}, "level_above_valence_band_eV": {"HSE06": 6.68, "DD-r²SCAN": 8.51, "HISS": 7.59, "r²SCAN": 5.48}, "distance_between_the_minima_u½Å": {"HSE06": 5.95, "DD-r²SCAN": 3.47, "HISS": 6.26, "r²SCAN": 6.14}, "longest_move_of_an_atom_Å": {"HSE06": 0.4, "DD-r²SCAN": 0.25, "HISS": 0.41, "r²SCAN": 0.4}, "part_of_each_relaxation_energy_from_ions_beyond_the_cell_eV": 0.33, "states": [{"charge": -1, "net_spin_μB": 1, "structure_in_HSE06": "One Si lies between the sites, with 4 O at 1.56 to 1.65 Å. One O lies between the sites, with 2 Si at 1.56 to 1.76 Å. One K lies 0.86 Å from a 2-fold site of O, with 9 O at 2.49 to 3.18 Å, 1 Ga at 3.05 Å and 1 Si at 3.08 Å. One Ga lies between the sites, with 3 O at 1.82 to 1.91 Å. A 4-fold site of Si is empty, 3.98 Å from the Si, 5.40 Å from the O and 1.72 Å from the K. A 4-fold site of Si is empty, 1.02 Å from the Si, 2.57 Å from the O and 2.08 Å from the K. The two empty sites are 3.06 Å apart.", "relaxation_energy_eV": {"HSE06": 2.2, "DD-r²SCAN": 1.52, "HISS": 2.38, "r²SCAN": 2.05}, "phonon_energy_meV": {"HSE06": 23, "DD-r²SCAN": 29, "HISS": 22, "r²SCAN": 21}, "Huang_Rhys_factor": {"HSE06": 85.0, "DD-r²SCAN": 43.0, "HISS": 94.0, "r²SCAN": 84.0}}, {"charge": -2, "net_spin_μB": 0, "structure_in_HSE06": "One O lies between the sites, with 2 Si at 1.56 to 1.76 Å. One K lies 0.81 Å from a 2-fold site of O, with 8 O at 2.45 to 3.14 Å and 1 Si at 3.15 Å. One Ga lies between the sites, with 3 O at 1.90 to 2.01 Å. A 4-fold site of Si is empty, 5.36 Å from the O, 1.45 Å from the K and 1.79 Å from the Ga.", "relaxation_energy_eV": {"HSE06": 1.36, "DD-r²SCAN": 1.45, "HISS": 1.43, "r²SCAN": 1.4}, "phonon_energy_meV": {"HSE06": 21, "DD-r²SCAN": 28, "HISS": 21, "r²SCAN": 23}, "Huang_Rhys_factor": {"HSE06": 51.0, "DD-r²SCAN": 42.0, "HISS": 56.0, "r²SCAN": 48.0}}], "electron_capture": {"reaction": "Ga_Si–K_i(-1) + e⁻ → Ga_Si–K_i(-2)", "centre": "repulsive", "energy_released_eV": {"HSE06": 1.14, "DD-r²SCAN": 2.07, "HISS": 1.39, "r²SCAN": 1.13}, "barrier_on_the_curves_eV": {"HSE06": 0.02, "DD-r²SCAN": 0.08, "HISS": 0.0, "r²SCAN": 0.03}, "Marcus's_barrier_eV": {"HSE06": 0.06, "DD-r²SCAN": 0.06, "HISS": 0.04, "r²SCAN": 0.05}, "emitted_light_eV": {"DD-r²SCAN": 0.62}, "absorbed_light_that_frees_the_carrier_eV": {"HSE06": 3.34, "DD-r²SCAN": 3.59, "HISS": 3.76, "r²SCAN": 3.18}, "doubts_on_the_cross_section": "A point charge overstates the repulsion of so heavy or weakly screened a carrier.", "direct_multiphonon_cross_section_at_300_K_cm²": {"HSE06": 8.4e-18, "HISS": 1.3e-17}, "its_range_among_the_hybrids_in_decades": 0.2, "in_HSE06": {"coupling_eV_per_u½Å": 0.076, "coupling_taken_at": "Ga_Si–K_i(-2)", "Sommerfeld_factor_at_300_K": 3.5e-05, "coefficient_at_300_K_cm³_per_s": 1.4e-10, "cross_section_cm²": {"150 K": 4.1e-19, "450 K": 3.3e-17}, "its_activation_energy_near_300_K_eV": 0.1}}, "hole_capture": {"reaction": "Ga_Si–K_i(-2) + h⁺ → Ga_Si–K_i(-1)", "centre": "attractive", "energy_released_eV": {"HSE06": 6.68, "DD-r²SCAN": 8.51, "HISS": 7.59, "r²SCAN": 5.48}, "barrier_rests_on_an_extended_curve_in": "HSE06, HISS and r²SCAN", "barrier_on_the_curves_eV": {"HSE06": "over 2.5", "DD-r²SCAN": "over 2.5", "HISS": "over 2.5", "r²SCAN": "over 2.5"}, "Marcus's_barrier_eV": {"HSE06": "over 2.5", "DD-r²SCAN": "over 2.5", "HISS": "over 2.5", "r²SCAN": 2.04}, "emitted_light_eV": {"HSE06": 4.49, "DD-r²SCAN": 6.99, "HISS": 5.21, "r²SCAN": 3.43}, "its_width_at_0_K_eV": {"HSE06": 0.66, "DD-r²SCAN": 0.64, "HISS": 0.68, "r²SCAN": 0.63}, "absorbed_light_that_frees_the_carrier_eV": {"DD-r²SCAN": 9.96}, "no_cross_section": "No usable electron–phonon coupling was obtained."}, "agreement_between_methods": {"the_level_lies": {"in the gap's upper half": "HSE06, DD-r²SCAN, HISS and r²SCAN"}, "the_lower_barrier_on_the_curves_is": {"the electron's": "HSE06, DD-r²SCAN, HISS and r²SCAN"}, "the_electron's_capture_is": {"not inverted": "HSE06, HISS and r²SCAN", "inverted": "DD-r²SCAN"}, "the_hole's_capture_is": {"inverted": "HSE06, DD-r²SCAN, HISS and r²SCAN"}, "range_of_λ_among_the_hybrids_as_percent_of_its_mean": 24}, "atoms_in_HSE06": {"orbital_that_takes_the_carrier": "By Löwdin's projections at x = 0.5 and one k-point, which can make like atoms differ, it has 59% on Ga1 (mostly s), 5% on O4 (mostly p) and 5% on O7 (mostly p), and 1% on the half of the atoms that is furthest from the defect.", "bonds_and_near_distances_that_change_most_Å_from_-1_to_-2": ["O8–K1 2.787 → 2.962", "O4–K1 2.853 → 2.684", "O2–K1 2.844 → 2.972", "Si3–O12 1.611 → 1.722", "O6–Ga1 1.908 → 2.006", "O9–K1 2.823 → 2.918"], "columns": "atom | place at x = 0, in Å from the defect's middle | move to x = 1, in Å | moments at x = 0 and 1, in μB | Bader charges likewise", "nearest_atoms": ["Si1 | -0.40 1.57 1.03 | 0.01 -0.03 -0.02 | 0.00 0.00 | 3.32 3.32", "Ga1 | 1.54 -2.43 -1.65 | 0.32 -0.19 -0.14 | 0.55 0.00 | 1.40 0.96", "K1 | -0.88 -1.19 -0.25 | 0.20 -0.06 -0.15 | 0.00 0.00 | 0.88 0.88", "O1 | -0.36 3.11 1.27 | -0.05 -0.03 0.00 | 0.00 0.00 | -1.67 -1.67", "O2 | -1.36 0.57 1.93 | 0.05 -0.07 -0.02 | 0.00 0.00 | -1.68 -1.68", "O3 | -0.99 1.43 -0.48 | 0.01 -0.02 -0.02 | 0.00 0.00 | -1.67 -1.68", "O4 | 1.23 -0.70 -2.12 | 0.07 -0.15 -0.06 | 0.07 0.00 | -1.54 -1.57", "O5 | 1.03 0.80 1.15 | 0.04 0.03 -0.01 | 0.00 0.00 | -1.67 -1.67", "O6 | -0.26 -3.04 -1.80 | 0.20 -0.14 0.00 | 0.06 0.00 | -1.55 -1.58", "Si2 | -0.37 4.43 2.42 | 0.00 0.00 -0.02 | 0.00 0.00 | 3.36 3.36", "O7 | 1.53 -2.33 0.21 | 0.12 -0.03 -0.08 | 0.06 0.00 | -1.54 -1.57", "O8 | -3.39 -2.36 0.05 | 0.00 0.01 0.03 | 0.00 0.00 | -1.68 -1.68", "O9 | -1.44 -3.46 1.34 | 0.00 0.02 0.03 | 0.00 0.00 | -1.68 -1.68", "O10 | 4.62 -2.76 -1.82 | 0.15 -0.05 0.12 | 0.03 0.00 | -1.69 -1.71", "O11 | 3.38 -3.46 -4.06 | 0.00 -0.08 -0.24 | 0.04 0.00 | -1.69 -1.70", "Si3 | 4.42 -3.93 -2.92 | -0.34 0.13 0.10 | 0.03 0.00 | 3.35 3.12", "O12 | 5.84 -4.26 -3.61 | -0.24 0.07 0.07 | 0.00 0.00 | -1.68 -1.66"]}, "curves_in_HSE06": {"columns": "x | Q in u½Å | the cell's energy in eV above its own minimum, of Ga_Si–K_i(-1) | of Ga_Si–K_i(-2). Brackets mark a point that the curve leaves out, as one charge's electrons are changing their state there or before it, and a dash one that wasn't obtained.", "points": ["-1.01 | -5.99 | 2.607 | 4.718", "-0.75 | -4.48 | 1.411 | 3.385", "-0.51 | -3.01 | 0.615 | 2.373", "-0.26 | -1.56 | 0.159 | 1.616", "0.00 | 0.00 | 0.000 | 1.024", "0.25 | 1.49 | 0.130 | 0.618", "0.50 | 2.98 | 0.495 | 0.314", "0.75 | 4.46 | 1.071 | 0.094", "1.00 | 5.95 | 1.865 | 0.000", "1.32 | 7.86 | 3.302 | 0.248", "1.48 | 8.82 | 4.257 | 0.638", "1.67 | 9.95 | 5.658 | 1.450", "1.85 | 10.99 | (7.192) | 2.661"]}, "host_crystal": {"primitive_cell_Å": ["4.9192 0.0000 0.0000", "-2.4596 4.2602 0.0000", "0.0000 0.0000 5.4160"], "supercell_matrix": [[-2, 1, 0], [-2, -3, 0], [2, 1, 2]], "nearest_image_Å": 13, "means_over_directions_in_r²SCAN": {"optical_permittivity": 2.4, "static_permittivity": 4.5, "mean_longitudinal_optical_phonon_meV": 124}, "masses_of_one_band_and_valley_in_HSE06": {"electron": {"density_of_states": 0.49, "harmonic_mean": 0.49}, "hole": {"density_of_states": 4.2, "harmonic_mean": 3.0}}}, "notes_on_the_results": {"notes_with_values_in_HSE06_unless_they_name_another_method": ["In Ga_Si–K_i(-1), Ga has left its site.", "Ga_Si–K_i(-1) is never the lowest charge (a negative U), by at least 0.19 eV: 0 and -2 are equal at 6.87 eV from the valence band's edge.", "In Ga_Si–K_i(-2), Ga has left its site.", "In HSE06, DD-r²SCAN, HISS and r²SCAN the charge correction of Ga_Si–K_i(-2) is large or fits poorly, so the level is less sure.", "In DD-r²SCAN and r²SCAN an atom ended over 0.25 Å from its start, so the values are for another structure than HSE06's.", "A level that involves a strongly relaxed state can depend on the cell. "]}, "run_times": ["HSE06 relaxation and search for lower electronic states in our DFT code, 3 runs (145 atoms): 21 to 26 s each on one H100.", "HSE06 in our DFT code: both charges' relaxations, the points of both curves, and the searches for lower electronic states (145 atoms): 135 s on one H100.", "HSE06 relaxation of the perfect supercell, and band edges in the primitive cell, in our DFT code (144 atoms): 15 s on one H200.", "HSE06 electron–phonon couplings with the band edges in our DFT code (145 atoms): 139 s on one H100.", "DD-r²SCAN in our DFT code: both charges' relaxations, the points of both curves, and the searches for lower electronic states (145 atoms): 227 s on one H100.", "DD-r²SCAN relaxation of the perfect supercell, and band edges in the primitive cell, in our DFT code (144 atoms): 14 s on one H200.", "HISS in our DFT code: both charges' relaxations, the points of both curves, and the searches for lower electronic states (145 atoms): 209 s on one H100.", "HISS relaxation of the perfect supercell, and band edges in the primitive cell, in our DFT code (144 atoms): 24 s on one H200.", "r²SCAN in our DFT code: both charges' relaxations, the points of both curves, and the searches for lower electronic states (145 atoms): 575 s on 32 vCPUs (AMD EPYC 9755).", "r²SCAN relaxation of the perfect supercell, and band edges in the primitive cell, in our DFT code (144 atoms): 10 s on 32 vCPUs (AMD EPYC)."]}